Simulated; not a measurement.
{"formula": "Zn2GeO4", "space_group": "Fd-3m", "property": "infrared spectrum", "method": {"name": "r²SCAN, from the harmonic vibrations at Γ and the Born charges", "program": "dft", "known_error": "In our tests of r²SCAN on 200 measured infrared and Raman lines of 41 crystals, half of the frequencies were within 1.6% and nine in ten within 7%, soft ones worst, but no intensity was compared with a measurement."}, "notes": ["By symmetry, the optical modes are A1g + Eg + 3T2g, seen in Raman spectra alone; 4T1u, seen in infrared spectra alone; and 2A2u + 2Eu + T1g + 2T2u, seen in neither.", "Only a few kinds of bond are examined in naming a mode's motion, so it may also stretch others.", "The lines are at their harmonic, transverse frequencies. Stability away from Γ wasn't calculated. Intensities are areas, averaged over directions and for a mole of the formula as it's written. A relative one has the largest as 100, and is null where symmetry forbids the line. Only the main shares of the kinetic energy are given.", "The remaining notes are on the crystal's structure and ground state.", "The gap of an oxide of Zn, Cd, In or tetravalent Sn in r²SCAN is often half the real one."], "caution": "The crystal's structure or ground state is in some doubt; see the notes after the results.", "values": {"infrared_active_lines": 4, "strongest_line_cm-1": 635, "its_intensity_km_per_mol": 2110, "total_intensity_km_per_mol": 4416, "highest_polar_longitudinal_frequency_cm-1": 753, "lines": [{"frequency_cm-1": 104, "symmetry": "T2u", "relative_intensity": null, "raman_active": false, "kinetic_energy": "Zn 96%"}, {"frequency_cm-1": 164, "symmetry": "T1u", "relative_intensity": 0, "raman_active": false, "kinetic_energy": "Zn 73%, Ge 21%"}, {"frequency_cm-1": 170, "symmetry": "Eu", "relative_intensity": null, "raman_active": false, "kinetic_energy": "Zn 99%"}, {"frequency_cm-1": 196, "symmetry": "T2g", "relative_intensity": null, "raman_active": true, "kinetic_energy": "Ge 71%, O 29%", "motion": "shifts GeO₄ groups"}, {"frequency_cm-1": 260, "symmetry": "T1u", "relative_intensity": 68, "raman_active": false, "kinetic_energy": "Zn 56%, O 34%", "motion": "stretches Zn–O"}, {"frequency_cm-1": 278, "symmetry": "T1g", "relative_intensity": null, "raman_active": false, "kinetic_energy": "O 100%", "motion": "turns GeO₄ groups"}, {"frequency_cm-1": 287, "symmetry": "Eg", "relative_intensity": null, "raman_active": true, "kinetic_energy": "O 100%", "motion": "bends GeO₄ groups"}, {"frequency_cm-1": 291, "symmetry": "A2u", "relative_intensity": null, "raman_active": false, "kinetic_energy": "Zn 99%"}, {"frequency_cm-1": 359, "symmetry": "T1u", "relative_intensity": 42, "raman_active": false, "kinetic_energy": "O 53%, Ge 25%, Zn 22%", "motion": "bends GeO₄ groups"}, {"frequency_cm-1": 373, "symmetry": "T2u", "relative_intensity": null, "raman_active": false, "kinetic_energy": "O 96%", "motion": "turns GeO₄ groups"}, {"frequency_cm-1": 481, "symmetry": "T2g", "relative_intensity": null, "raman_active": true, "kinetic_energy": "O 86%", "motion": "bends GeO₄ groups"}, {"frequency_cm-1": 482, "symmetry": "Eu", "relative_intensity": null, "raman_active": false, "kinetic_energy": "O 99%", "motion": "bends GeO₄ groups"}, {"frequency_cm-1": 630, "symmetry": "T2g", "relative_intensity": null, "raman_active": true, "kinetic_energy": "O 86%", "motion": "stretches Ge–O antisymmetrically"}, {"frequency_cm-1": 635, "symmetry": "T1u", "relative_intensity": 100, "raman_active": false, "kinetic_energy": "O 83%, Ge 17%", "motion": "stretches Ge–O antisymmetrically"}, {"frequency_cm-1": 729, "symmetry": "A2u", "relative_intensity": null, "raman_active": false, "kinetic_energy": "O 99%", "motion": "stretches Ge–O symmetrically"}, {"frequency_cm-1": 753, "symmetry": "A1g", "relative_intensity": null, "raman_active": true, "kinetic_energy": "O 100%", "motion": "stretches Ge–O symmetrically"}]}, "structure": {"origin_choice": 2, "cell": {"a": 8.329}, "sites": [["Zn", "16c", 0, 0, 0], ["Ge", "8b", 0.375, 0.375, 0.375], ["O", "32e", 0.2514, 0.2514, 0.2514]], "relaxed_in": "r²SCAN", "starting_structure": "a calculated one from the Open Quantum Materials Database"}, "ground_state": {"method": "r²SCAN", "program": "dft", "energy_above_hull_meV_per_atom": 44, "magnetic_order": "none"}, "notes_on_the_results": {"notes": ["The Born charges, as means over directions and each element's atoms, are 2.44 for Zn, 3.46 for Ge and −2.08 for O. A line's dipole needn't follow from the mean Born charges, since their principal values run from −2.86 to −1.70 for O. A flat surface's strongest phonon polariton, at which the permittivity is −1, lies at 727 cm⁻¹.", "The remaining notes are on the crystal's structure and ground state.", "The crystal lies 44 meV per atom above another structure of this formula, one from Alexandria in space group P4_122.", "Another structure of this formula, a measured one (COD 9014631) in space group R-3, lies 36 meV per atom below the crystal."]}, "run_times": {"this_property": ["r²SCAN DFPT Γ-point phonons, permittivity and Born charges with their ground state (14 atoms, 5×5×5 k-mesh, further k-points of its own for the field's response): 31 s on 16 vCPUs (AMD EPYC)."]}}